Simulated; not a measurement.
{"formula": "Cs2Fe2P3O8F7", "space_group": "Aea2", "property": "magnetic ground state among collinear orders", "method": {"name": "r²SCAN+U (U = 2.5 eV on Fe)", "program": "dft", "known_error": "On oxides and halides with a U in our tests, it told rightly whether a magnet has a net moment or is an antiferromagnet in 158 of 184, missed measured ordered moments by 0.3 μB on average, and gave an order to 10 of 11 that really have none. Its competing phases and elements may have used any of our builds. Put on one zero, their energies agreed within 0.13 meV per atom in nine of ten, but about one magnetic run in fifty ended in another state."}, "notes": ["The moments are spins alone, and a site's is that within a sphere whose radius is about 0.4 of its atom's shortest bond.", "A label such as O1 counts that element's sites, in the structure's order.", "In our tests on oxides, the gap in r²SCAN with a U missed measured ones by 0.5 eV on average, and was about as often too wide as too narrow."], "caution": "Some of these results are doubtful; see the notes after them.", "values": {"magnetic_order": "antiferromagnetic", "kind_of_order_is_decided_in_this_method": true, "net_moment_μB_per_formula_unit": 0.0, "site_moments_μB": {"Fe": [4.0, -4.0], "O1": [0.04, -0.04], "O2": [0.06, -0.06], "O3": [0.07, -0.07], "O4": [0.06, -0.06], "F2": [0.14, -0.14]}, "list_of_orders": [{"order": "spins opposed in all of the Fe–Fe pairs at 3.91 Å, all at 5.02 Å, none at 5.92 Å and none at 7.27 Å", "energy_meV_per_magnetic_atom": -20}, {"order": "spins opposed in all of the Fe–Fe pairs at 3.91 Å, all at 5.02 Å, none at 5.92 Å and all at 7.27 Å", "energy_meV_per_magnetic_atom": -19.9}, {"order": "spins opposed in all of the Fe–Fe pairs at 3.91 Å, all at 5.02 Å, all at 5.92 Å and none at 7.27 Å", "energy_meV_per_magnetic_atom": -19.8}, {"order": "the ground state's order (spins opposed in all of the Fe–Fe pairs at 3.91 Å, all at 5.02 Å, all at 5.92 Å and all at 7.27 Å)", "energy_meV_per_magnetic_atom": -19.8}, {"order": "parallel spins", "energy_meV_per_magnetic_atom": 0}]}, "structure": {"cell": {"a": 11.786, "b": 8.37, "c": 14.15}, "sites": [["Cs", "8b", 0.161, 0.1309, 0], ["Fe", "8b", 0.0653, 0.2856, 0.3115], ["P", "4a", 0, 0, 0.626], ["P", "8b", 0.1704, 0.421, 0.7686], ["O", "8b", 0.0191, 0.3468, 0.1755], ["O", "8b", 0.0892, 0.3146, 0.822], ["O", "8b", 0.1316, 0.0918, 0.2559], ["O", "8b", 0.2098, 0.4103, 0.3049], ["F", "4a", 0, 0, 0.8483], ["F", "8b", 0.0907, 0.2601, 0.441], ["F", "8b", 0.0994, 0.0178, 0.5551], ["F", "8b", 0.1758, 0.356, 0.6637]], "relaxed_in": "r²SCAN+U (U = 2.5 eV on Fe)", "starting_structure": "a calculated one from the Materials Project"}, "ground_state": {"method": "r²SCAN+U", "program": "dft", "energy_above_hull_meV_per_atom": 10}, "notes_on_the_results": {"notes": ["By their coarse meshes of k-points, the list's energies can be several meV off.", "Spins are opposed in all of the Fe–Fe pairs at 3.91 Å and in all at 5.02 Å. The spins form (100) layers 1.5 to 4.4 Å apart, two up and two down. The pairs that F bridges at over 140° are Fe–F–Fe at 3.91 Å (150°), all opposed.", "This is the lowest state found from 12 collinear starts. The list's distances and energies, per Fe, are from rougher runs with fewer k-points, on the structure relaxed from parallel spins. With the full k-points, and relaxed only where that promised a gain, this state lies 19.8 meV per Fe below parallel spins. Relaxing this order promised next to no gain, so its structure is the one to which the parallel start relaxed. The order that is lowest in the list has no final run to set against this one, so the pattern of the opposed spins is in doubt. The list leaves out further states, from −18.5 up."]}}